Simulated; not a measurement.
{"formula": "YCrMoO6", "space_group": "P-31c", "property": "refractive index and optical absorption", "method": {"name": "r²SCAN+U by independent particles, moved to HSE06's gap, without excitons, local fields, phonons or spin–orbit coupling", "program": "dft", "known_error": "We have no test on magnets, and in our tests on 54 other crystals with direct gaps over 1.2 eV, it missed the refractive index measured below the gap by 3% on average."}, "notes": ["In a magnet one shift for all transitions is crude, and those within an ion's own shell, which colour many such crystals, are missing.", "The onsets share the error of HSE06's gap. In our tests on 44 magnetic insulators of 3d metals, HSE06 missed the measured gap, mostly an edge of absorption, by 0.7 eV on average, and was usually too wide.", "The remaining notes are on the crystal's structure and ground state.", "In our tests on oxides, the gap in r²SCAN with a U missed measured ones by 0.5 eV on average, and was about as often too wide as too narrow.", "r²SCAN+U can choose the wrong magnetic order, or give one to a crystal that really has none."], "caution": "The crystal's structure or ground state is in some doubt; see the notes after the results.", "structure": {"cell": {"a": 5.089, "c": 9.707}, "sites": [["Y", "2b", 0, 0, 0], ["Cr", "2c", "1/3", "2/3", 0.25], ["Mo", "2d", "2/3", "1/3", 0.25], ["O", "12i", 0.009, 0.366, 0.6404]], "relaxed_in": "r²SCAN+U (U = 1 eV on Cr and 2.7 eV on Mo)", "starting_structure": "a calculated one from the Open Quantum Materials Database"}, "values": {"refractive_index_at_long_wavelengths": 2.26, "electronic_permittivity": 5.12, "refractive_index_at_589_nm": 2.39, "refractive_index_at_589_nm_by_polarisation": {"across c": 2.43, "along c": 2.3}, "birefringence_at_long_wavelengths": 0.115, "birefringence_at_589_nm": 0.131, "abbe_number": 11, "onset_of_direct_absorption_at_1_per_μm_eV": 2.98, "onset_above_band_gap_eV": 0.27, "onset_of_direct_absorption_at_10_per_μm_eV": 3.06, "direct_absorption_at_589_nm_per_μm": 0, "efficiency_of_an_ideal_solar_cell_0.5_μm_thick_by_direct_absorption_percent": 4.4}, "ground_state": {"method": "r²SCAN+U", "program": "dft", "energy_above_hull_meV_per_atom": 47, "magnetic_order": "ferromagnetic", "kind_of_order_is_decided_in_this_method": false}, "notes_on_the_results": {"notes": ["Every transition is moved up by 1.16 eV, which makes the least direct gap 2.83 eV, as in HSE06. The band gap in HSE06 is 2.71 eV, and without phonons nothing is absorbed between the two.", "The transition across r²SCAN+U's least direct gap, at Γ, is forbidden or nearly so: its Kane energy 2|p|²/m is under 0.01 eV. The first transition at that point whose mean Kane energy is 1 eV or more lies 1.46 eV higher.", "Up to 10 eV, the mean ε₂, smoothed by 0.1 eV, has peaks of 3.0 at 3.3 eV, 6.8 at 5.5 eV, 4.9 at 7.2 eV and 4.6 at 8.2 eV.", "Sunlight (AM1.5G) offers 3.9 mA/cm² above the band gap of 2.71 eV, of which a film 500 nm thick on a mirror, with no reflection at its front, absorbs 2.0 by direct transitions. With only the radiative loss of a perfect absorber with that gap, a film's efficiency would be 4.4%.", "The remaining notes are on the crystal's structure and ground state.", "The magnetic order is undecided, since the lowest states are too close to rank with confidence.", "The gap depends on the order: in r²SCAN+U and on the same k-points, another state, with opposed spins and no net moment, has a gap that is 0.12 eV wider."]}, "run_times": {"this_property": ["HSE06 single point with band energies (18 atoms, 48 k-points, bands at 4 k-points, spin-polarised): 47 s on 16 vCPUs (AMD EPYC).", "r²SCAN+U single point with independent-particle optics (18 atoms, 256 k-points, 158 bands, k·p interpolation between the k-points, spin-polarised): 44 s on 16 vCPUs (AMD EPYC).", "r²SCAN+U single point with independent-particle optics (18 atoms, 256 k-points, 1 k-point for the optics, 55 empty bands, spin-polarised): 24 s on 16 vCPUs (AMD EPYC).", "Together these used 31 vCPU-minutes."]}}